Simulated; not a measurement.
{"formula": "Ba2SrIn2", "space_group": "C2/m", "property": "optical response and colour of a metal", "method": {"name": "r²SCAN", "program": "dft", "known_error": "In our tests on 21 metals, its reflectance near 633 nm missed the measured one by 4 percentage points in the median, but by 19 to 28 in copper, TiN and AuAl₂, and in an earlier test by 38 in VN."}, "notes": ["The spectrum is that of independent particles, without local fields or spin–orbit coupling. The free electrons' damping isn't calculated, but taken as 0.1 eV. The transitions between bands are smeared by 0.1 eV, and their lifetimes, which would smooth peaks and dips, are left out.", "A reflectance is a flat surface's at normal incidence, and the colour is that of its mirror reflection in daylight. They and ε are means over polarisations. The film is free-standing and has that mean ε, and the sunlight is AM1.5G. The sphere is far smaller than the wavelength, and a value for a range is a mean over photon energy. The dip is the lowest clear local minimum from 390 to 750 nm, and its place is only rough.", "The lowest plasmon is taken as the first energy at which ε₁ rises through zero with an ε₂ under 2, or under 5 if that zero is sharp. The strongest peak of energy loss can lie far higher. Over 8 eV ε₁ often grazes zero, so the plasmon can be many eV wide, and another zero could have counted. Its energy hasn't been tested against measurement."], "values": {"unscreened_plasma_energy_of_free_electrons_eV": 2.02, "least_unscreened_plasma_energy_over_polarisations_eV": 1.68, "polarisation_of_plasmon_and_onset": "in the direction in which the crystal conducts best", "lowest_plasmon_eV": 8.8, "interband_onset_eV": null, "reflectance_percent": {"450 nm": 43, "550 nm": 47, "633 nm": 50, "650 nm": 50}, "permittivity_at_633_nm": {"ε1": -1.9, "ε2": 13}, "dip_in_reflectance": {"wavelength_nm": 460, "reflectance_percent": 43}, "interband_ε2": {"0.5 eV": 40, "0.75 eV": 31, "1 eV": 29, "1.25 eV": 24, "1.5 eV": 18, "2 eV": 13, "3 eV": 9.1, "5 eV": 3.4}, "plasmonic_quality_−ε1/ε2_at_633_nm": 0.14, "colour_CIELAB": {"L*": 75, "a*": 2, "b*": 4, "C*": 5}, "sunlight_absorbed_by_an_opaque_piece_percent": 47, "daylight_through_a_10_nm_film_percent": 37, "width_of_hyperbolic_range_eV": 0.0, "absorption_of_a_small_sphere_in_water_um2_per_um3": {"400 to 700 nm": 25, "700 to 1350 nm": 7.0}, "mean_interband_ε2_from_800_to_2500_nm": 27}, "structure": {"cell": {"a": 10.49, "b": 6.089, "c": 13.225, "beta": 108.45}, "sites": [["Ba", "4i", 0.1211, 0, 0.4033], ["Ba", "4i", 0.2744, 0, 0.7559], ["Sr", "4i", 0.3341, 0, 0.0976], ["In", "4i", -0.0001, 0, 0.1103], ["In", "4i", 0.4455, 0, 0.3853]], "relaxed_in": "r²SCAN", "starting_structure": "a calculated one from the Alexandria database"}, "ground_state": {"method": "r²SCAN", "program": "dft", "energy_above_hull_meV_per_atom": 21, "magnetic_order": "none"}, "notes_on_the_results": {"notes": ["The free electrons' plasma energy is 2.02 eV (2.5 at 3° from c, 1.8 nearly perpendicular to the bc plane and 1.7 along b). The plasmon is given for light polarised in the direction in which the crystal conducts best. With the transitions between bands, the lowest plasmon lies at 8.80 eV, where that polarisation's ε₁ rises through zero and ε₂, with the free electrons' part, is 0.44.", "For light polarised in the direction in which the crystal conducts best, the ε₂ of the transitions between bands is already over 1 at 0.3 eV, the lowest energy that is looked at, so no onset is given. A clear window, in which it stays under 1 just above the plasmon, is looked for only where the plasmon lies under 5 eV.", "At 633 nm, depending on the polarisation, the reflectance runs from 48 to 54%, a contrast of 6 points.", "The absorption of a small sphere of it in water has no strong, clear peak between 0.5 and 5 eV, but rises to 148 μm² per μm³ by 5 eV. The sphere's plasmon needs ε₁ near −3.5 and a small ε₂.", "From 0.3 eV, the lowest energy that is looked at, to 1.45 eV, ε₁ is negative for one polarisation and positive for another, and that is the widest of several such stretches. But to count as hyperbolic it has to be larger in size than ε₂ in both, and no such range is 0.05 eV wide. Within that stretch it comes nearest at 1.10 eV, where ε is −12 + 32i at 5° from c and 9.2 + 25i along b."]}, "run_times": {"this_property": ["r²SCAN single point with independent-particle optics (10 atoms, 147 k-points, 192 bands, k·p interpolation between the k-points): 66 s on 16 vCPUs (AMD EPYC)."]}}